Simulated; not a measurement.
{"reaction": "HfF4(C2H4) → HfF4 + C2H4", "what": "Loss of C2H4 from (ethylene)tetrafluorohafnium as a neutral molecule, in the gas", "ligands": {"C2H4": "ethylene"}, "about": "Each species is calculated as one uncharged molecule in vacuum, in its lowest form found, whatever its form in a real solid, liquid or vapour. Molecules are chosen to fill series, and some have never been made.", "series": ["Loss of C2H4 from MF4(C2H4) as a neutral molecule, in the gas", "Loss of L from HfF4L as a neutral molecule, in the gas", "Loss of C2H4 from Hf(C2H4)Z4 as a neutral molecule, in the gas"], "method": {"program": "The DFT code, in Gaussian basis sets, with all electrons and scalar relativity (X2C).", "structures": "Shapes, conformers and spins were searched with the learned potential OrbMol-v2. The lowest few of each spin were then relaxed in PBE0-D3(BJ), which also gave the harmonic vibrations. That used x2c-TZVPPall on C and H, and the energies' basis on other atoms.", "energies": "Single points on those structures, each with a search for lower electronic states, in x2c-TZVPPall (quadruple zeta from K on) with added diffuse functions, and with no counterpoise correction. Open shells are unrestricted, and so is a singlet where that lowers it. Each species has the spin that is lowest in ωB97M-V, which is the main method. ωB97M(2) is a double hybrid.", "CCSD(T)": "On restricted Hartree–Fock orbitals, in x2c-TZVPPall, plus MP2's change on going to x2c-QZVPPall with added diffuse functions. Hf to Hg instead have cc-pwCVTZ-PP and cc-pwCVQZ-PP, with core potentials. The valence is correlated, with any shells just under it, and the rest is frozen. It isn't extrapolated to a complete basis.", "thermal_terms": "An ideal gas at 1 bar, of rigid rotors with PBE0-D3(BJ)'s unscaled harmonic vibrations. The entropy of modes under about 100 cm⁻¹ is damped by Grimme's formula. Only one conformer counts, so entropies and free energies of floppy molecules are rough. All the methods share these terms, and the spin–orbit shift.", "charges_and_bond_orders": "Intrinsic charges and spin populations come from the DFT code's own form of intrinsic atomic orbitals, and bond orders are Wiberg–Mayer indices in similar orbitals.", "spin_orbit_coupling": "Its shift is that of self-consistent two-component PBE0, in a triple-zeta basis with spin–orbit core potentials on heavy atoms. A light degenerate radical has its first-order lowering instead, and a free F, Cl or Br atom has its hydride's shift plus that lowering (an atom's from the DFT code's built-in PBE atom)."}, "check_against_measurements": "This reaction counts as unchecked, as the check had too few cases like it. On 25 measured binding enthalpies of neutral ligands (mostly CO on transition metals, and amines and ethers on group 13), ωB97M-V is off by a mean of 13 kJ/mol (12%), and misses the marks that were set beforehand.", "check_of_the_search": "Of 139 random reactions that were searched again, with 2.5 times the effort and other random starts, 0 of 263 species and 2 of 32 saddles came out over 4 kJ/mol lower. The largest fall in a barrier was 41 kJ/mol (13%). The reaction enthalpies moved by a mean of 0.1 kJ/mol (0.04%). That leaves out 1 whose repeat hadn't ended.", "products_less_reactants": {"enthalpy_at_298_K_kJ_per_mol": {"ωB97M-V": 33.0, "PBE0-D3(BJ)": 29.4, "r²SCAN-D4": 32.3, "ωB97M(2)": 33.2, "CCSD(T)": 29.8}, "agreement": "The 5 values agree on its sign. They span 4 kJ/mol, or 12% of ωB97M-V's.", "its_parts_kJ_per_mol": {"ωB97M-V electronic energy": 39.0, "spin–orbit shift": 0.0, "PBE0-D3(BJ) zero-point energy": -5.5, "heating to 298 K": -0.6}, "PBE0-D3(BJ)_entropy_at_298_K_J_per_mol_K": 119, "ωB97M-V_Gibbs_energy_at_1_bar_kJ_per_mol": {"298 K": -2, "500 K": -28, "700 K": -53}, "D3(BJ)_dispersion's_part_of_PBE0's_value_kJ_per_mol": 9.3}, "the_broken_bond_in_PBE0-D3(BJ)": {"ligand": "C2H4", "binds": "by 2 of its 2 possible donor atoms", "distances_Å": {"Hf–C": [3.002, 3.003]}, "sum_of_those_bonds'_orders": 0.18, "ligand's_intrinsic_charge_e": 0.08, "ligand's_Bader_charge_e": 0.06, "electronic_energy_to_part_the_unrelaxed_fragments_kJ_per_mol": 50, "their_relaxation_afterwards_kJ_per_mol": {"the rest": -14, "the ligand": 0}}, "ceilings_on_the_rate": {"method": "A rough ceiling, as no path was searched: the equilibrium constant, times the rate at which the two products would rejoin if every collision of hard spheres 5 Å across did so, and at most kT/h. A barrier to rejoining, a change of spin or the need to line up makes the real rate lower, perhaps by powers of ten. It's the forward rate alone, in the high-pressure limit, so a small molecule at a reactor's pressure can be far slower, and a surface far faster. The rates aren't checked against measurements, and an error of 10 kJ/mol changes one 8-fold at 300 °C. The methods share their entropies, whose error can be tenfold too, and isn't in the spread.", "200 °C": {"log10_of_the_rate_per_s": {"ωB97M-V": 12.6, "PBE0-D3(BJ)": 13.0, "r²SCAN-D4": 12.7, "ωB97M(2)": 12.6, "CCSD(T)": 13.0}, "spread_across_methods_in_powers_of_ten": 0.4, "at the cap that kT/h sets": ["PBE0-D3(BJ)"], "in_ωB97M-V": {"set_by": "the products' parting", "ΔH_kJ_per_mol": 30, "log10_of_the_prefactor_of_exp(−ΔH/RT)_per_s": 16.0}}, "300 °C": "In every method it's at the cap that kT/h sets, 10^13.1 per s, so the energies don't limit it.", "400 °C": "In every method it's at the cap that kT/h sets, 10^13.1 per s, so the energies don't limit it."}, "species": [{"species": "HfF4(C2H4)", "name": "(ethylene)tetrafluorohafnium", "formula": "C2H4F4Hf", "spin": "singlet", "starts_relaxed": {"by the learned potential": 40, "by DFT, until clearly higher": 2}, "in_PBE0-D3(BJ)": {"bonds_to_the_centre": [{"ligand": "F", "count": 1, "distances_Å": {"Hf–F": 1.887}, "bond_order": 0.87, "relaxed_force_constant_N_per_m": 430, "ligand's_intrinsic_charge_e": -0.48}, {"ligand": "F", "count": 3, "distances_Å": {"Hf–F": 1.9}, "bond_order": 0.81, "relaxed_force_constant_N_per_m": 401, "ligand's_intrinsic_charge_e": -0.51}, {"ligand": "C2H4", "count": 1, "binds": "by 2 of its 2 possible donor atoms", "distances_Å": {"Hf–C": [3.002, 3.003]}, "sum_of_those_bonds'_orders": 0.18, "ligand's_intrinsic_charge_e": 0.08}], "angles_degrees": {"C2H4–Hf–F": [75, 80, 177], "F–Hf–F": [102, 115, 116]}, "centre's_charge_e": {"intrinsic": 1.94, "Bader": 2.8}, "dipole_moment_D": 3.01, "highest_filled_level_eV": -9.25, "orbital_gap_eV": 7.86, "zero_point_energy_kJ_per_mol": 160.7, "entropy_at_298_K_J_per_mol_K": 428, "strongest_harmonic_infrared_bands_[cm⁻¹,km/mol]": [[125, 23], [197, 50], [639, 406], [669, 56], [1032, 118]], "atoms_Å": "Hf 0.000 0.000 0.000; F 1.684 0.032 -0.851; F -0.697 -1.676 -0.563; F -0.852 1.524 -0.750; F 0.497 0.131 1.832; C -2.560 0.628 1.437; C -2.497 -0.699 1.512; H -3.162 1.129 0.688; H -2.029 1.258 2.142; H -3.045 -1.335 0.828; H -1.913 -1.193 2.280"}}, {"species": "HfF4", "name": "hafnium tetrafluoride", "formula": "F4Hf", "spin": "singlet", "starts_relaxed": {"by the learned potential": 16, "by DFT, until clearly higher": 3}, "in_PBE0-D3(BJ)": {"bonds_to_the_centre": [{"ligand": "F", "count": 4, "distances_Å": {"Hf–F": 1.887}, "bond_order": 0.84, "relaxed_force_constant_N_per_m": 435, "ligand's_intrinsic_charge_e": -0.5}], "angles_degrees": {"F–Hf–F": [109, 110]}, "centre's_charge_e": {"intrinsic": 1.99, "Bader": 2.82}, "dipole_moment_D": 0.0, "highest_filled_level_eV": -12.18, "orbital_gap_eV": 11.22, "zero_point_energy_kJ_per_mol": 21.0, "entropy_at_298_K_J_per_mol_K": 327, "strongest_harmonic_infrared_bands_[cm⁻¹,km/mol]": [[166, 71], [661, 463]], "atoms_Å": "Hf 0.000 0.000 0.000; F 1.370 -1.040 -0.776; F 0.581 1.788 0.159; F -0.416 -0.680 1.710; F -1.536 -0.066 -1.095"}}, {"species": "C2H4", "name": "ethylene", "formula": "C2H4", "smiles": "C=C", "spin": "singlet"}], "run_times": ["search over shapes, conformers and spins, with the learned potential OrbMol-v2, 3 runs (5 to 11 atoms): 14 to 72 s each on 4 vCPUs (AMD EPYC).", "PBE0-D3(BJ) relaxations and vibrations, in the DFT code (11 atoms): 242 s on 8 vCPUs (AMD EPYC).", "single points in four functionals, with PBE0's charges and bond orders, in the DFT code (11 atoms): 95 s on 8 vCPUs (AMD EPYC).", "PBE0-D3(BJ) relaxations and vibrations, in the DFT code, 2 runs (5 to 6 atoms): 10 to 334 s each on 4 vCPUs (AMD EPYC).", "single points in four functionals, with PBE0's charges and bond orders, in the DFT code, 2 runs (5 to 6 atoms): 17 to 33 s each on 4 vCPUs (AMD EPYC).", "PBE0 single points without and with spin–orbit coupling, in the DFT code, 3 runs (5 to 11 atoms): 3 to 15 s each on 4 vCPUs (AMD EPYC).", "CCSD(T) in a triple-zeta basis, and MP2 in a quadruple-zeta one, in the DFT code (11 atoms): 170 s on 16 vCPUs (AMD EPYC).", "CCSD(T) in a triple-zeta basis, and MP2 in a quadruple-zeta one, in the DFT code (5 atoms): 28 s on 8 vCPUs (AMD EPYC).", "CCSD(T) in a triple-zeta basis, and MP2 in a quadruple-zeta one, in the DFT code (6 atoms): 5 s on 4 vCPUs (AMD EPYC).", "PBE0-D3(BJ) single points of the two unrelaxed fragments, in the DFT code (5 atoms): 12 s on 4 vCPUs (AMD EPYC)."]}